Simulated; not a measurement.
{"formula": "CdBeS2", "space_group": "I-42d", "property": "point defect", "of": {"defect": "F on S's site"}, "method": {"name": "HSE06 supercell at one k-point, with the atoms held where r²SCAN left them after a search in PBEsol, and corrected for its size", "program": "VASP 6.6.1, with our DFT code for the band gap and the permittivities, and pydefect 0.10.1 for the correction"}, "notes": ["Charges from +1 to −3 were calculated, in a supercell of 48 atoms whose images lie 10.0 Å apart. There, at one mean-value k-point, away from Γ, VASP relaxed 19 defect structures with PBEsol, and then, with r²SCAN, the best at each charge that the defect held. A relaxation stops, often at its first step in the second functional, once it is predicted to gain under 4 meV more in the first or 8 meV in the second, and that gain is counted. One that runs out of steps may have up to 50 meV left. The size correction (after Kumagai and Oba) uses a static permittivity of 8.9 to 9.0 by axis.", "Only the nearest neighbours are listed, so longer bonds may be left out.", "The remaining notes are on the crystal's structure and ground state.", "The gap in r²SCAN is typically 20 to 30% too narrow, by our tests."], "caution": "Some of these results are doubtful; see the notes after them.", "values": {"host_band_gap_eV": 3.52, "stable_charges": [1, -1], "further_charges_may_be_stable": true, "transition_levels": [{"charges": "+1/-1", "above_valence_band_eV": 2.34, "below_conduction_band_eV": 1.19}]}, "structure": {"cell": {"a": 5.47, "c": 10.183}, "sites": [["Cd", "4a", 0, 0, 0], ["Be", "4b", 0, 0, 0.5], ["S", "8d", 0.3137, 0.25, 0.125]], "relaxed_in": "r²SCAN", "starting_structure": "a calculated one from the Alexandria database"}, "ground_state": {"method": "r²SCAN", "program": "our DFT code", "energy_above_hull_meV_per_atom": 36, "magnetic_order": "none"}, "notes_on_the_results": {"notes": ["VASP then ran HSE06 on three of the defect's structures and on the perfect cell, with the atoms held. Those are the states that were stable in r²SCAN or might become so, and the hybrid hasn't tested any other charge. The valence-band top is the perfect cell's highest level, moved by r²SCAN's step from its k-point to the true top, and the gap of 3.5 eV is HSE06's by our DFT code.", "As the Fermi level rises through the gap, the defect's charge goes from +1 to −1. (+1/−1) lies 2.34 eV above the valence-band top and 1.19 eV below the conduction-band bottom. It takes more than one electron at once, but there the charge 0 lies 0.08 eV higher, so near that a negative U isn't shown.", "Counting from the valence-band top, the study from r²SCAN's energies, in the same gap, has (+1/−1) at 2.25 eV.", "At a charge of +1, it has 2 Be at 1.67 Å, where S had 2 Be at 2.13 Å and 2 Cd at 2.54 Å (of which 2 Cd are now 3.38 to 3.42 Å away), and lies 0.6 Å off the site. At a charge of −1, it has 2 Be at 1.64 Å, where S had 2 Be at 2.13 Å and 2 Cd at 2.54 Å (of which 2 Cd are now 2.98 to 3.04 Å away), and lies 1.0 Å off the site.", "At a charge of −3 at least one starting structure didn't settle, or rearranged the whole cell, and is left out.", "HSE06 often makes so wide a gap too narrow, by a few tenths of an eV or, in the widest, by over 2 eV, so levels may lie further from one edge or both than is given, and one just inside the true gap may be missed."], "on_the_method": {"known_error": "Twenty donors' levels were 0.13 eV from measured ones on average, but the eight deeper than 0.1 eV were 0.3 off and the worst 1.2."}}, "run_times": {"this_property": ["Our DFT code, r²SCAN single point (8 atoms, 75 k-points): 7 s on 4 vCPUs (Intel Xeon).", "Our DFT code, HSE06 single point (8 atoms, 75 k-points): 28 s on 16 vCPUs (Intel Xeon).", "Our DFT code, r²SCAN single point with band energies (8 atoms, 147 k-points, bands at 4 k-points): 8 s on 4 vCPUs (Intel Xeon).", "Our DFT code, r²SCAN DFPT Γ-point phonons, permittivity and Born charges with their ground state (8 atoms, 5×5×5 k-mesh, further k-points of its own for the field's response): 19 s on 16 vCPUs (AMD EPYC).", "pydefect, finite-size charge corrections, 22 runs: 2 to 4 s each on 4 vCPUs (Intel Xeon), summing to 53 s.", "Its runs, timed or not, include those on the perfect crystal, and the semilocal search for the defect's structures."]}}